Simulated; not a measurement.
{"material": "amorphous SiO₂/largely crystalline HfO₂ with an oxide layer of 50% Ac and 50% Tl, at 3.6×10¹⁴ cations/cm²", "family": "thinner and thicker dipole layers between amorphous silica and largely crystalline hafnia", "design": {"dopant": "Ac", "codopant": "Tl", "share": 50, "cations": 4}, "added_cations_1e14_per_cm2": {"Ac": 1.81, "Tl": 1.81}, "method": "Learned potentials made this structure. NEP89 quenched the two films, and PET-MAD relaxed them, and then, with every mass set to 25 u, melted the middle of the stack at 5000 K, held it at 3200 K for 4.5 ps, cooled it to 1400 K in 9 ps and then to 100 K, and relaxed it. r²SCAN at 500 eV (PAW, Γ point, dipole correction) then relaxed it for up to 12 steps, towards 0.12 eV/Å. Atoms tagged 0 stayed where the potentials put them, and those tagged 2 moved as one body. The undoped stacks' and crystalline oxides' values were calculated beforehand in the DFT code, with the same PAW files. A threshold shift is the vacuum step of a blank, which is the same stack with a layer of HfO₂, less this stack's. The blank's layer has as many cations as this one. What HSE06 adds to the blank is taken from a blank with eight. No cell was tested for whether bonds still join the silica to the hafnia.", "check_against_measurements": "At this dose the method failed its check. With La, Al and Y, mean shifts from the blank were 0.165 V off, where predicting no shift gives 0.166, though the three came out in the measured order. From the stack with no layer, which wasn't the check's zero, they were 0.05 V off. The measured values were interpolated or scaled from other doses, and the other elements and quantities are unchecked at this one. No measured shift was compared for Ac. No measured shift was compared for Tl.", "limits": "There is no silicon channel, gate metal or fixed charge, and the layer was put at the interface by hand. The potentials have no explicit long-range electrostatics. PET-MAD's energies favour large dipoles more than r²SCAN's do, so it probably exaggerates differences between layers. The slab's free faces can set its gap. The melt's height is fixed by an assumed volume for each oxide, which the added thickness mostly repeats.", "note": "This is one small glass. Its step scatters from glass to glass by 0.6 to 1.2 V, depending on the layer, so only the mean of many is a prediction. A state's shares are as the DFT code divides it among the atoms, and another division would give other shares.", "zero_of_the_shifts": "The blank only adds HfO₂ to HfO₂, which should shift nothing, yet its vacuum step lies 0.21 ± 0.05 V from that of the stack with no layer, for an unknown cause. So the zero of these shifts is unsure by about that much, and those from the blank were mostly more negative than the measured ones.", "threshold_shift_of_all_cells_V": {"mean": -0.551, "standard_error": 0.073, "cells": 127, "mean_from_the_stack_with_no_layer": -0.332}, "r2SCAN": {"vacuum_step_hafnia_less_silica_eV": -0.374, "slab_gap_eV": 2.935, "highest_filled_state_shares": {"O": 0.66, "Si": 0.0, "Hf": 0.05, "Tl": 0.29, "Ac": 0.0}, "lowest_empty_state_shares": {"O": 0.49, "Si": 0.51, "Hf": 0.0, "Tl": 0.0, "Ac": 0.0}, "threshold_shift_V": -0.387, "largest_force_left_eV_per_angstrom": 0.075, "dopants": {"Ac": {"effective_coordination_number": 4.57, "oxygen_bond_angstrom": 2.469, "share_of_its_oxygens_on_Si": 0.78, "share_of_its_oxygens_on_Hf": 0.33}, "Tl": {"effective_coordination_number": 4.68, "oxygen_bond_angstrom": 2.781, "share_of_its_oxygens_on_Si": 0.33, "share_of_its_oxygens_on_Hf": 0.75}}, "Si_O_Si_bridges": 41, "oxygens_on_one_Si": 13, "O_O_bonds": 0}, "structure_from_the_learned_potentials": {"cell_angstrom": [10.5, 10.5, 28.0], "elements": "O Si O O O Si Si Si Si O O Si O O Si O O Si O O O Si O O O O O Si Si Si O O O O O Si O Si O Si O O O Si Si O O O Si Si O O Si O Si O O O O O O Si O O Si O O O O O O Si Hf O O Hf O Hf O Hf O O Hf O Hf O O O O O Hf Hf Hf O O Hf O O O Hf O Hf O Hf O O O O Hf Hf Hf Hf O Hf O O O Hf O O O O O Hf O Hf O O O O Hf O O O O Hf O O O O O Hf O O Tl O O O Ac Tl Ac O", "tags": "00010110100001111010110111100011010001011100000110011110100001100101011122221121112222111111222122112222111122111222211221212211111221112122221111111111", "positions_angstrom": [[9.705, 2.914, 5.291], [5.353, 4.503, 6.702], [2.316, 9.972, 5.816], [6.452, 3.768, 10.781], [0.91, 6.389, 7.632], [6.723, 4.06, 12.396], [6.306, 1.25, 13.335], [0.956, 6.766, 6.033], [2.597, 7.377, 11.522], [6.154, 0.969, 7.898], [7.594, 1.298, 5.73], [10.492, 2.656, 8.442], [0.578, 3.699, 7.346], [8.15, 8.296, 10.465], [3.988, 2.057, 11.217], [1.895, 7.361, 10.064], [5.004, 1.553, 12.369], [9.18, 1.547, 6.068], [5.382, 9.993, 9.949], [6.654, 5.392, 6.323], [0.27, 4.695, 11.907], [2.168, 10.186, 11.92], [1.204, 1.643, 8.82], [3.225, 8.919, 11.669], [9.704, 6.591, 14.016], [7.145, 2.68, 13.164], [7.884, 5.155, 12.658], [7.882, 5.614, 7.328], [3.874, 9.891, 6.353], [2.011, 6.292, 8.818], [1.121, 10.003, 10.572], [6.64, 6.237, 10.055], [5.508, 2.968, 6.185], [3.81, 6.275, 11.611], [10.183, 0.298, 5.718], [0.75, 9.684, 6.282], [4.953, 0.424, 5.65], [8.14, 6.961, 9.642], [9.308, 1.839, 7.667], [3.845, 4.793, 12.395], [2.666, 1.166, 11.532], [3.676, 3.63, 11.278], [0.666, 5.363, 5.21], [6.073, 1.426, 6.332], [3.725, 6.947, 6.515], [9.153, 5.271, 6.484], [5.13, 4.514, 8.323], [1.517, 4.952, 9.592], [0.031, 4.83, 10.347], [10.303, 4.247, 6.025], [4.221, 5.457, 6.058], [9.995, 3.368, 9.782], [1.186, 0.092, 9.131], [7.148, 7.327, 13.962], [6.352, 4.716, 9.463], [3.804, 10.355, 7.917], [6.815, 8.618, 16.33], [2.442, 7.147, 5.579], [4.506, 8.368, 6.278], [0.769, 9.697, 7.915], [0.193, 8.203, 5.816], [8.203, 6.056, 14.01], [7.117, 0.019, 12.749], [7.91, 7.113, 7.979], [4.909, 0.551, 8.867], [1.686, 7.188, 12.823], [7.689, 4.542, 8.55], [4.309, 1.836, 9.639], [3.37, 6.848, 8.111], [5.906, 0.92, 14.899], [9.464, 6.004, 9.933], [6.048, 7.707, 15.136], [0.8, 6.67, 22.352], [0.792, 2.668, 20.784], [0.8, 5.194, 20.968], [4.298, 1.416, 22.364], [10.353, 3.96, 14.722], [2.749, 0.152, 17.798], [2.55, 5.52, 22.784], [4.116, 2.846, 18.625], [5.473, 6.404, 15.867], [7.859, 5.175, 15.327], [6.047, 4.08, 21.258], [6.05, 0.268, 22.79], [0.796, 1.413, 22.364], [7.796, 10.447, 20.97], [6.036, 9.118, 19.026], [7.648, 0.692, 17.494], [2.717, 9.17, 19.121], [2.532, 4.095, 19.159], [5.943, 10.489, 16.641], [7.995, 2.465, 18.722], [7.798, 6.669, 22.355], [4.295, 7.917, 20.776], [0.798, 10.448, 20.962], [2.578, 4.884, 16.872], [2.547, 2.71, 22.738], [7.793, 2.67, 20.778], [6.116, 3.534, 19.098], [0.845, 5.405, 13.714], [6.05, 7.96, 22.732], [7.797, 1.418, 22.362], [4.299, 10.445, 20.975], [2.548, 4.078, 21.262], [4.534, 4.211, 17.131], [7.587, 3.454, 17.036], [2.414, 1.441, 19.204], [5.865, 6.529, 18.616], [6.048, 9.331, 21.26], [9.547, 9.334, 21.248], [9.417, 4.208, 16.44], [6.39, 5.138, 17.159], [1.594, 10.064, 13.376], [4.299, 6.664, 22.359], [2.542, 7.962, 22.729], [9.54, 2.714, 22.74], [7.794, 7.919, 20.769], [9.68, 0.172, 17.577], [3.095, 6.556, 17.851], [9.549, 5.525, 22.782], [4.297, 5.193, 20.969], [9.934, 2.247, 16.972], [9.548, 7.965, 22.719], [4.304, 7.896, 18.614], [4.295, 2.666, 20.779], [2.547, 9.331, 21.254], [5.351, 4.677, 12.995], [2.406, 2.712, 17.089], [1.864, 6.121, 15.435], [9.17, 9.031, 18.663], [7.57, 7.769, 18.613], [9.549, 0.27, 22.78], [6.048, 5.518, 22.783], [1.048, 10.137, 16.847], [4.123, 9.249, 16.921], [0.857, 2.816, 18.608], [2.543, 0.268, 22.783], [8.238, 6.116, 17.713], [7.798, 5.197, 20.967], [0.8, 7.919, 20.766], [6.045, 2.711, 22.733], [9.546, 4.082, 21.263], [4.681, 1.118, 17.734], [0.634, 4.628, 17.433], [10.009, 1.975, 13.169], [9.466, 3.776, 19.141], [2.73, 4.613, 13.491], [4.888, 8.484, 14.318], [2.518, 8.391, 14.927], [0.573, 7.142, 18.41], [6.158, 8.688, 11.681], [9.801, 1.176, 19.181]]}, "structure_after_r2SCAN": {"cell_angstrom": [10.5, 10.5, 28.0], "elements": "O Si O O O Si Si Si Si O O Si O O Si O O Si O O O Si O O O O O Si Si Si O O O O O Si O Si O Si O O O Si Si O O O Si Si O O Si O Si O O O O O O Si O O Si O O O O O O Si Hf O O Hf O Hf O Hf O O Hf O Hf O O O O O Hf Hf Hf O O Hf O O O Hf O Hf O Hf O O O O Hf Hf Hf Hf O Hf O O O Hf O O O O O Hf O Hf O O O O Hf O O O O Hf O O O O O Hf O O Tl O O O Ac Tl Ac O", "tags": "00010110100001111010110111100011010001011100000110011110100001100101011122221121112222111111222122112222111122111222211221212211111221112122221111111111", "positions_angstrom": [[9.705, 2.914, 5.291], [5.353, 4.503, 6.702], [2.316, 9.972, 5.816], [6.365, 3.906, 10.825], [0.91, 6.389, 7.632], [6.53, 4.311, 12.429], [6.21, 1.539, 13.387], [0.956, 6.766, 6.033], [2.489, 7.485, 11.463], [6.154, 0.969, 7.898], [7.594, 1.298, 5.73], [10.492, 2.656, 8.442], [0.578, 3.699, 7.346], [8.128, 8.358, 10.466], [3.943, 2.142, 11.148], [1.852, 7.449, 9.974], [4.975, 1.699, 12.306], [9.18, 1.547, 6.068], [5.351, 10.02, 9.962], [6.654, 5.392, 6.323], [0.03, 4.696, 11.86], [2.09, 10.279, 11.903], [1.204, 1.643, 8.82], [3.134, 9.008, 11.664], [9.511, 6.869, 13.836], [7.03, 2.986, 13.239], [7.538, 5.562, 12.625], [7.882, 5.614, 7.328], [3.874, 9.891, 6.353], [2.011, 6.292, 8.818], [1.015, 10.048, 10.591], [6.593, 6.306, 9.988], [5.508, 2.968, 6.185], [3.663, 6.351, 11.56], [10.183, 0.298, 5.718], [0.75, 9.684, 6.282], [4.953, 0.424, 5.65], [8.092, 7.03, 9.639], [9.308, 1.839, 7.667], [3.627, 4.869, 12.327], [2.643, 1.213, 11.44], [3.56, 3.699, 11.199], [0.666, 5.363, 5.21], [6.073, 1.426, 6.332], [3.725, 6.947, 6.515], [9.153, 5.271, 6.484], [5.13, 4.514, 8.323], [1.474, 4.994, 9.632], [-0.057, 4.868, 10.296], [10.303, 4.247, 6.025], [4.221, 5.457, 6.058], [9.949, 3.392, 9.739], [1.137, 0.097, 9.141], [7.032, 7.779, 14.063], [6.34, 4.775, 9.456], [3.804, 10.355, 7.917], [6.449, 9.07, 16.423], [2.442, 7.147, 5.579], [4.506, 8.368, 6.278], [0.769, 9.697, 7.915], [0.193, 8.203, 5.816], [7.99, 6.435, 13.956], [7.134, 0.337, 12.925], [7.91, 7.113, 7.979], [4.909, 0.551, 8.867], [1.49, 7.309, 12.69], [7.689, 4.542, 8.55], [4.321, 1.879, 9.589], [3.37, 6.848, 8.111], [5.645, 1.321, 14.908], [9.422, 6.06, 9.881], [5.843, 8.138, 15.16], [0.221, 7.246, 22.284], [0.213, 3.244, 20.716], [0.221, 5.769, 20.9], [3.719, 1.992, 22.296], [10.008, 4.18, 14.582], [2.209, 0.745, 17.668], [1.971, 6.096, 22.716], [3.589, 3.331, 18.588], [5.172, 6.836, 15.808], [7.616, 5.595, 15.263], [5.468, 4.655, 21.19], [5.471, 0.844, 22.722], [0.217, 1.989, 22.296], [7.217, 11.023, 20.902], [5.432, 9.714, 18.922], [7.125, 1.18, 17.521], [2.168, 9.748, 19.039], [1.977, 4.617, 19.076], [5.458, 10.944, 16.665], [7.47, 2.96, 18.686], [7.219, 7.245, 22.286], [3.716, 8.493, 20.708], [0.219, 11.024, 20.894], [2.076, 5.342, 16.897], [1.968, 3.286, 22.67], [7.214, 3.245, 20.71], [5.572, 4.11, 19.036], [0.591, 5.581, 13.588], [5.472, 8.535, 22.664], [7.218, 1.994, 22.294], [3.72, 11.02, 20.907], [1.969, 4.654, 21.194], [3.996, 4.713, 17.11], [7.102, 3.95, 17.006], [1.888, 1.932, 19.193], [5.264, 7.09, 18.608], [5.469, 9.907, 21.192], [8.968, 9.91, 21.18], [9.007, 4.467, 16.252], [5.902, 5.612, 17.253], [1.492, 10.244, 13.35], [3.72, 7.24, 22.291], [1.963, 8.538, 22.661], [8.961, 3.29, 22.672], [7.215, 8.495, 20.701], [9.142, 0.614, 17.577], [2.562, 7.181, 17.597], [8.97, 6.1, 22.714], [3.718, 5.769, 20.901], [9.436, 2.609, 16.912], [8.969, 8.54, 22.651], [3.721, 8.473, 18.562], [3.716, 3.241, 20.711], [1.968, 9.906, 21.186], [5.094, 4.756, 13.013], [1.904, 3.072, 17.065], [1.558, 6.317, 15.263], [8.65, 9.531, 18.742], [6.983, 8.329, 18.555], [8.97, 0.846, 22.712], [5.469, 6.094, 22.714], [0.484, 10.662, 16.854], [3.61, 9.786, 16.832], [0.31, 3.264, 18.581], [1.964, 0.843, 22.715], [7.627, 6.672, 17.754], [7.218, 5.772, 20.899], [0.221, 8.494, 20.698], [5.466, 3.286, 22.665], [8.967, 4.657, 21.195], [4.198, 1.655, 17.658], [0.099, 5.038, 17.312], [9.863, 2.157, 13.038], [8.935, 4.271, 19.078], [2.442, 4.71, 13.346], [4.749, 8.931, 14.283], [2.372, 8.566, 14.905], [-0.013, 7.648, 18.347], [6.216, 8.945, 11.792], [9.256, 1.694, 19.148]]}, "run_times": ["melt and quench of 2 cells with the learned potential PET-MAD, 64 runs (152 atoms): 2,760 to 8,044 s each on 4 vCPUs (AMD EPYC).", "r²SCAN relaxation, 127 runs (152 atoms): 263 to 1,882 s each on 16 vCPUs (AMD EPYC, Intel Xeon).", "HSE06 single point, 4 runs (152 atoms): 665 to 1,235 s each on 16 vCPUs (AMD EPYC, Intel Xeon)."]}